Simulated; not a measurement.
{"formula": "RbNiTc2O8", "space_group": "C2/m", "property": "Bader charges", "method": {"name": "r²SCAN+U (U = 2.4 eV on Ni), with Bader's analysis of the density", "program": "our DFT code", "known_error": "In our tests on over 100 crystals, our DFT code's and VASP's mean charges of an element differed by 0.01 e in the median, and by about 0.3 e at most, in perchlorates, where our DFT code's match a calculation with all the electrons."}, "notes": ["Sites are numbered by element in the order of the structure's list, and are given only where an element's atoms differ by 0.05 e or more.", "A Bader charge is not an oxidation state: in a salt it's usually smaller, and in an alloy it also counts how the atoms share the space.", "Our own script averages the atoms' charges, and gives any maximum of the density on a bond between two like atoms of a non-metal or metalloid to those atoms.", "Electrons between the atoms, as in an electride, count as an atom's unless the density has a maximum there.", "The remaining notes are on the crystal's structure and ground state.", "r²SCAN+U can choose the wrong magnetic order, or give one to a crystal that really has none."], "caution": "The crystal's structure or ground state is in some doubt; see the notes after the results.", "values": {"mean_charges_e": {"Rb": 0.91, "Ni": 1.42, "Tc": 2.5, "O": -0.92}, "charges_of_unlike_sites_e": {"O1": -0.9, "O2": -0.88, "O3": -0.95}, "mean_basin_volumes_Å3": {"Rb": 26.4, "Ni": 8.6, "Tc": 11.7, "O": 17.0}}, "structure": {"cell": {"a": 8.812, "b": 5.707, "c": 8.107, "beta": 96.89}, "sites": [["Rb", "2a", 0, 0, 0], ["Ni", "2c", 0, 0, 0.5], ["Tc", "4i", 0.3814, 0, 0.701], ["O", "4i", 0.2279, 0, 0.5456], ["O", "4i", 0.3164, 0, 0.8923], ["O", "8j", 0.0077, 0.2496, 0.3195]], "relaxed_in": "r²SCAN+U (U = 2.4 eV on Ni)", "starting_structure": "a calculated one from the Alexandria database"}, "ground_state": {"method": "r²SCAN+U", "program": "our DFT code", "energy_above_hull_meV_per_atom": 60, "magnetic_order": "ferromagnetic", "kind_of_order_is_decided_in_this_method": false}, "notes_on_the_results": {"notes": ["The basins leave out 4% of the cell, where the density is under 0.001 electrons per bohr³.", "The remaining notes are on the crystal's structure and ground state.", "The magnetic order is undecided, since the lowest states are too close to rank with confidence.", "The ground state's Fermi level lies about 0.3 eV above a gap of about 2.5 eV, with 1 electron between them for every 12 atoms.", "The crystal comes out as a metal with its U, which suits insulators: a U favours moments, and an order of charges or orbitals that would open a gap can be missed."]}, "run_times": {"this_property": ["Our DFT code, r²SCAN+U single point with Bader charges (12 atoms, 576 k-points, spin-polarised): 1.8 min on 16 vCPUs (Intel Xeon)."]}}